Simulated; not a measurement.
{"formula": "Sr3SbBO3", "space_group": "P6_3/mmc", "property": "point defect", "of": {"defect": "Li on Sr's site", "site": ["Sr", "4f", "1/3", "2/3", 0.6112]}, "method": {"name": "DD-RSH-CAM supercell at one k-point, with the atoms held where r²SCAN left them after a search in PBEsol, and corrected for its size", "program": "Our DFT code for the hybrid's energies, with VASP 6.6.1 for the search and the defect's orbitals, our DFT code for the band gap and the permittivities, and pydefect 0.10.1 for the correction", "known_error": "Four deep acceptors' levels were 0.4 to 1.2 eV deeper than measured. Those checks against measurement, and any on this hybrid's levels in the notes, took its energies from VASP, and weren't repeated with our DFT code's, which are used here."}, "notes": ["Charges from +1 to −1 were calculated, in a supercell of 64 atoms whose images lie 10.7 Å apart. There, at one mean-value k-point, away from Γ, VASP relaxed nine defect structures with PBEsol, and then, with r²SCAN, the best at each charge that the defect held. A relaxation stops, often at its first step in the second functional, once it is predicted to gain under 4 meV more in the first or 8 meV in the second, and that gain is counted. One that runs out of steps may have up to 50 meV left. The size correction (after Kumagai and Oba) uses a static permittivity of 10.4 to 11.3 by axis. Of two sites it is on the one that is lowest at a charge of −1, by 0.09 eV in PBEsol. Its other charges were started only there, and on another site its levels may differ.", "Only the nearest neighbours are listed, so longer bonds may be left out.", "In our tests on nine oxides of Zn, Cd or main-group metals, DD-RSH-CAM's gap was always wider than the measured one, by 0.7 eV on average. So this gap may be too wide, and levels may lie nearer one edge or both than is given.", "The remaining notes are on the crystal's structure and ground state.", "The gap in r²SCAN is typically 20 to 30% too narrow, by our tests.", "With spin–orbit coupling a gap in r²SCAN is usually too narrow, so it needn't be nearer the real one than the gap without."], "structure": {"cell": {"a": 5.344, "c": 13.673}, "sites": [["Sr", "2b", 0, 0, 0.25], ["Sr", "4f", "1/3", "2/3", 0.6112], ["Sb", "2a", 0, 0, 0], ["B", "2c", "1/3", "2/3", 0.25], ["O", "6h", 0.4829, 0.9658, 0.25]], "relaxed_in": "r²SCAN", "starting_structure": "a calculated one, made by putting other elements into a structure from the Materials Project or the Crystallography Open Database and relaxing it with the learned potential PET-OMat"}, "values": {"host_band_gap_eV": 3.51, "stable_charges": [0, -1], "further_charges_may_be_stable": true, "transition_levels": [{"charges": "0/-1", "above_valence_band_eV": 0.98, "below_conduction_band_eV": 2.53}]}, "ground_state": {"method": "r²SCAN", "program": "our DFT code", "energy_above_hull_meV_per_atom": 0, "magnetic_order": "none"}, "notes_on_the_results": {"notes": ["VASP then ran DD-RSH-CAM on three of the defect's structures and on the perfect cell, with the atoms held. Those are the states that were stable in r²SCAN or might become so, and the hybrid hasn't tested any other charge. The valence-band top is the perfect cell's highest level, moved by r²SCAN's step from its k-point to the true top, and the gap of 3.5 eV is DD-RSH-CAM's by our DFT code. These values leave out spin–orbit coupling, which narrows the ground state's gap by 0.15 eV. DD-RSH-CAM's share of exact exchange falls from 100% at short range to 21% at long range, which is the inverse of the crystal's electronic permittivity, and is half way between at 0.4 Å. Our DFT code then ran each of VASP's DD-RSH-CAM supercells again, with its own PAW files, starting from VASP's spins, and sought no other spin. The hybrid's energies and forces, the potentials for its size corrections and the perfect cell's levels are all our DFT code's. VASP's runs give only the shapes and heights of the defect's orbitals, which decide whether a state counts, and the atoms' shares of the spin.", "As the Fermi level rises through the gap, the defect's charge goes from 0 to −1. (0/−1) lies 0.98 eV above the valence-band top and 2.53 eV below the conduction-band bottom. No positive state was found to be stable in the gap (but no starting structure put a second hole into the first one's distortion).", "Counting from the valence-band top, the study from r²SCAN's energies, in HSE06's gap of 2.9 eV, has (0/−1) at 1.03 eV. That puts (0/−1) 1.90 eV below HSE06's conduction-band bottom. That study's energy at a charge of 0 isn't plain r²SCAN's, whose self-interaction tends to spread a carrier. The trapped hole's energy is taken from its orbital, as calculated in the same structure without that carrier.", "At a charge of −1, it has 3 O at 2.02 Å, where Sr had 3 O at 2.55 Å and 3 Sb at 3.44 Å (of which 3 Sb are now 3.90 Å away), and lies 0.8 Å off the site. At a charge of 0, with one unpaired electron and 79% of the atoms' spin on two Sb, it has 3 O at 1.98 Å, where Sr had 3 O at 2.55 Å and 3 Sb at 3.44 Å (of which 3 Sb are now 3.95 to 3.98 Å away), and lies 0.9 Å off the site.", "With self-interaction taken out, the study in r²SCAN traps a hole 1.03 eV from the valence-band top, at a charge of 0. Methods can differ by half an eV or more on such a carrier, even on one structure."]}, "run_times": {"this_property": ["Our DFT code, r²SCAN DFPT permittivity and Born charges with their ground state (16 atoms, 50 k-points, further k-points of its own for the field's response): 62 s on 4 vCPUs (AMD EPYC).", "Our DFT code, RPA@r²SCAN dielectric matrix at one q-point with its ground state (16 atoms, 4 k-points, 1,411 empty bands, 150 eV screening cutoff): 35 s on 16 vCPUs (AMD EPYC).", "Our DFT code, DD-RSH-CAM single point (16 atoms, 50 k-points): 54 s on 16 vCPUs (AMD EPYC).", "Our DFT code, DD-RSH-CAM's screened stand-in single point with band energies (16 atoms, 50 k-points, bands at 3 k-points): 80 s on 16 vCPUs (Intel Xeon).", "Our DFT code, r²SCAN single point (16 atoms, 50 k-points): 6 s on 4 vCPUs (AMD EPYC 9R45).", "Our DFT code, HSE06 single point with band energies (16 atoms, 50 k-points, bands at 3 k-points): 56 s on 16 vCPUs (AMD EPYC).", "Our DFT code, r²SCAN single point with band energies (16 atoms, 108 k-points, bands at 4 k-points): 11 s on 4 vCPUs (Intel Xeon Platinum 8375C).", "Our DFT code, r²SCAN DFPT Γ-point phonons, permittivity and Born charges with their ground state (16 atoms, 50 k-points, further k-points of its own for the field's response): 5.2 min on 4 vCPUs (Intel Xeon Platinum 8175M).", "pydefect, finite-size charge corrections, 18 runs: 1 to 6 s each on 4 vCPUs (AMD EPYC), summing to 46 s.", "Our DFT code, DD-RSH-CAM single point of a supercell, 4 runs (64 atoms, 1 k-point): from 8.5 min to 22 min (both of those: spin-polarised) on 4 vCPUs (Intel Xeon), summing to 53 min.", "Its runs, timed or not, include those on the perfect crystal, and the semilocal search for the defect's structures."]}}